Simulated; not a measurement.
{"formula": "HgIn4Te3", "space_group": "Pmn2_1", "property": "relaxed structure and formation energy", "method": {"name": "r²SCAN+rVV10", "program": "dft", "known_error": "On compounds with a large volume per atom in our tests, it missed measured formation enthalpies by 0.06 eV per atom and volumes by 1.7% on average. Its competing phases and elements may have used one too. Put on one zero, their energies agreed within 0.13 meV per atom in nine of ten, but about one magnetic run in fifty ended in another state."}, "notes": ["The values with spin–orbit coupling rest on a further run, with no atom moved. All the others leave it out.", "The hull is built from a list of measured and predicted phases of these elements, in the same method. Most of those were relaxed by a learned potential and then loosely by DFT, which in a few left the potential's cell as it was.", "A label such as In1 counts that element's sites, in the structure's order.", "The formation energy is relative to solid Hg, fcc In and trigonal Te.", "Our list of phases has no other structure of this formula, so none was compared."], "caution": "Some of these results are doubtful; see the notes after them.", "values": {"formation_energy_eV_per_atom": -0.221, "energy_above_hull_meV_per_atom": 115, "cohesive_energy_eV_per_atom": 2.58, "band_gap_eV": 0.0, "states_at_fermi_level_per_eV_per_atom": 0.006, "unenhanced_sommerfeld_coefficient_mJ_per_K2_per_mol_of_atoms": 0.014, "density_g_per_cm3": 5.81, "volume_Å3_per_atom": 37.28, "magnetic_order": "none", "formation_energy_with_spin_orbit_eV_per_atom": -0.23, "band_gap_with_spin_orbit_eV": 0.0, "states_at_fermi_level_with_spin_orbit_per_eV_per_atom": 0.0, "dimensions_of_bonding": 3, "is_polar": true, "nearest_neighbours_Å": {"Hg–In": 2.69, "In–Te": 2.92}, "neighbours": {"Hg": "4 In (2 at 2.69, 1 at 2.71 and 1 at 2.72 Å) [tetrahedron]", "In1": "1 Hg at 2.72 Å and 3 Te (1 at 3.00 and 2 at 3.01 Å) [InTe₃, with angles of 102 and 108°]", "In2": "1 Hg at 2.71 Å and 3 Te (1 at 2.97 and 2 at 2.98 Å) [InTe₃, with angles of 104 and 108°]", "In3": "1 Hg at 2.69 Å and 3 Te (1 at 2.92, 1 at 2.94 and 1 at 2.96 Å) [InTe₃, with angles of 102, 106 and 107°]", "Te1": "4 In (2 at 2.94, 1 at 2.97 and 1 at 3.00 Å)", "Te2": "4 In at 2.92 to 3.01 Å"}, "lowest_mixture_of_other_formulas": [{"formula": "InTe", "space_group": "R3m", "share_of_atoms": 0.75, "formation_energy_eV_per_atom": -0.439, "structure_is_by_analogy": true}, {"formula": "HgIn", "space_group": "R-3m", "share_of_atoms": 0.25, "formation_energy_eV_per_atom": -0.027, "structure_is_from": "the Materials Project"}], "energy_above_that_mixture_meV_per_atom": 115}, "structure": {"cell": {"a": 9.494, "b": 8.153, "c": 7.705}, "sites": [["Hg", "2a", 0, 0.1673, 0], ["In", "2a", 0, 0.1502, 0.3524], ["In", "2a", 0, 0.8525, 0.8879], ["In", "4b", 0.2309, 0.3263, 0.8864], ["Te", "2a", 0, 0.8119, 0.5053], ["Te", "4b", 0.246, 0.3334, 0.5028]], "relaxed_in": "r²SCAN+rVV10", "before_relaxation": {"source": "a calculated one from the Alexandria database", "space_group": "Pmn2_1", "cell": {"a": 9.716, "b": 8.387, "c": 7.824}, "sites": [["Hg", "2a", 0, 0.1657, 0], ["In", "2a", 0, 0.1531, 0.3621], ["In", "2a", 0, 0.8455, 0.9033], ["In", "4b", 0.2355, 0.3284, 0.9013], ["Te", "2a", 0, 0.8154, 0.5189], ["Te", "4b", 0.2471, 0.3352, 0.5164]]}}, "notes_on_the_results": {"notes": ["DFT reaches this structure both by itself and after a learned potential has taken the relaxation's first steps. No distortion of lower symmetry was looked for, except any that an order of spins or orbitals brings, so the crystal may be unstable against one.", "The states at the Fermi level are averaged over about 0.1 eV. The mesh of k-points doesn't resolve so few, so they and the Sommerfeld coefficient are only rough.", "Through its 3 Te, each In shares corners with 9 In (In–Te–In 103 to 121°). That count leaves out Hg.", "No moments survive from a start with parallel spins.", "Any gap is under 0.05 eV, as the valence and conduction bands touch or nearly do.", "With spin–orbit coupling any gap is at most 0.04 eV.", "Its bands, in r²SCAN+rVV10, touch or overlap only slightly, and that functional can close a real gap."]}, "run_times": {"relaxation_and_ground_state": ["The learned potential PET-MAD, first guess at the structure, which DFT may not use (16 atoms): 16 s on 4 vCPUs (AMD EPYC).", "r²SCAN+rVV10 single point, 4 runs (16 atoms): from 15 s (72 k-points, light settings) to 27 s (3×3×3 k-mesh, spin-polarised) on 16 vCPUs (AMD EPYC), summing to 77 s.", "r²SCAN+rVV10 relaxation, 3 runs (16 atoms): from 28 s (36 k-points, 6 steps) to 72 s (72 k-points, 10 steps) on 16 vCPUs (AMD EPYC), summing to 2.3 min.", "r²SCAN+rVV10 single point with band energies, 3 runs (16 atoms, 96 k-points): from 21 s (bands at 6 k-points) to 37 s (bands at 95 k-points) on 16 vCPUs (AMD EPYC), summing to 80 s.", "r²SCAN+rVV10 single point with density of states (16 atoms, 36 k-points, 288-point k-mesh for the density of states): 28 s on 16 vCPUs (AMD EPYC).", "r²SCAN+rVV10+SOC single point with density of states (16 atoms, 36 k-points, 288-point k-mesh for the density of states): 9.2 min on 16 vCPUs (AMD EPYC).", "r²SCAN+rVV10+SOC single point with band energies (16 atoms, 36 k-points, bands at 14 k-points): 53 s on 16 vCPUs (AMD EPYC).", "Together these used 4.1 vCPU-hours."]}}